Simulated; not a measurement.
{"subject": "Diffusion of Zr along the coincidence interface of Cu(111) with Ta-terminated trigonal Ta2N(0001)", "series": ["Solutes and the host's own atoms diffusing along the coincidence interface of Cu(111) with Ta-terminated trigonal Ta2N(0001), in which the moving element changes", "Diffusion of Zr along interfaces of Cu (fcc), in which the liner or cap changes"], "method": "Plane-wave PAW r²SCAN, at a cutoff of 510 eV, with no spin–orbit coupling, zero-point energy, tunnelling or entropy. The periodic cell has 435 sites and one defect, 15.8 Å from its images. Its size is fixed, as are the atoms at its second interface, 14.7 Å away through the Cu and 9.8 Å on the other side. The perfect crystal's cell has 108 sites, and meshes that are about as dense. A learned potential proposed the defect's forms and the hops between them, some of several atoms at once, from 4.5 Å into the Cu, where heights are negative, to 1.0 Å beyond the interface. The guest wasn't tried on the sites of the Ta2N or inside that, where it may lie lower. An optimiser of ours then relaxed on r²SCAN's forces the forms that might be lowest, and the forms and saddles of the lowest routes, aiming at 0.03 eV/Å, on 2 k-points and with a Gaussian smearing of 0.25 eV. Those runs had no spin. It passed by those of the host's hops that the potential, corrected by the case's DFT results, put about 0.3 eV or more under their route's top. Hops in which atoms pass from site to site in a ring round the cell were left out. Each relaxed hop was traced from end to end, in steps that move no atom by more than about 1 Å, so a short one may have no points but its ends and its top. No frequencies were calculated. Each energy is a single point on 12 k-points, with a search for lower electronic states, extrapolated from a smearing of 0.15 eV. There the program solves a few k-points and interpolates to the rest, and the search's trials take a coarser mesh. The other methods are such single points on r²SCAN's deciding structures, on 12 k-points, scaled to their own volume of Cu: PBEsol (480 eV, lengths × 0.9964) and RPBE (480 eV, lengths × 1.0269). Lengths, charges and moments are r²SCAN's. A route is a chain of hops that carries Zr on without end, at least partly along the named direction, and its migration barrier is its highest point over that defect's lowest form. A guest and its vacancy or extra atom travel together, within about half the cell's width, so routes on which they part are left out. Each activation energy counts from the lowest state in its own cell, so where the interface binds the mover it can have a higher one than the crystal and still carry more. An activation energy adds the cost of forming that defect from the lowest state of Zr in the same cell, with the host's atoms taken from or given to the perfect crystal.", "known_errors": "In random cases without a gap, a second search, twice as hard and on another potential, changed the easiest direction's value by 0.03 eV on average (2% of the mean value), and by over 0.1 eV in 4 of 32, and the other direction's by 0.02 eV on average (1% of the mean value), and by over 0.1 eV in 3 of 32. In tests, mostly of metals' grain boundaries, a new search in a cell of about twice the area changed the easiest direction's value by 0.15 eV on average (8% of the mean value), and by over 0.1 eV in 7 of 12, and the other direction's by 0.13 eV on average (6% of the mean value), and by over 0.1 eV in 3 of 11. One ordered boundary or interface at 0 K isn't a real one, which is more disordered and has many routes.", "lab_check": "This sort missed its lab check, of activation energies along wires' interfaces. Differences between liners or caps were off by 0.39 eV, or 128% of their measured size. Real liners and caps are often amorphous, and ours are crystals.", "clean_interface": {"method": "r²SCAN", "surface_cells_of_wire_and_partner": [13, 9], "angle_between_their_shortest_lattice_vectors_deg": 13.9, "wire_strain_percent": 0, "partner_principal_strains_percent": [-1.2, -1.2], "wire_thickness_A": 14.7, "partner_thickness_A": 9.8, "wire_atoms_in_a_full_layer": 13, "wire_atoms_added_at_the_interface": 0, "wires_outer_layers": [{"atoms": 13, "spacing_from_the_partners_first_layer_A": 2.23}], "pairs_across_the_interface": {"Cu-N": {"shortest_A": 3.5}, "Cu-Ta": {"shortest_A": 2.48, "within_3.62_A": {"pairs_per_nm2": 51.4, "mean_A": 2.85}}}, "work_of_separation_J_m2": 3.96, "work_of_parting_one_layer_within_the_wire_J_m2": 2.92, "found_by": "learned potentials' searches over translations and the number of the wire's atoms, with the lowest forms relaxed in r²SCAN. The orientation and termination were chosen, and the interface was kept sharp."}, "doubts": ["This cell has three times the area of our usual one for this interface, in which a defect can join its own image, so other movers' values in that one aren't strictly comparable."], "in_the_perfect_crystal": [{"defect": "Zr on a site", "searched": {"PET-MAD": {"starts": 5, "forms": 1}, "r²SCAN": {"forms": 1}}, "forms": [{"form": "A", "Zr": {"neighbours_A": {"Cu": [2.63, 2.63, 2.63, 2.63, 2.63, 2.63, 2.63, 2.63, 2.63, 2.64, 2.64, 2.64]}, "next_atom_beyond_those_A": 3.56, "Voronoi_volume_A3": 12.9, "from_the_nearest_Cu_site_A": 0.0, "Bader_charge_e": 1.51}, "over_the_lowest_form_eV": {"r²SCAN": 0.0}}], "lowest_form_over_the_lowest_state_of_Zr_here_eV": {"r²SCAN": 0.0, "PBEsol": 0.0, "RPBE": 0.0}}, {"defect": "Zr in place of Cu, with one Cu vacancy", "searched": {"PET-MAD": {"starts": 20, "forms": 6, "paths": 9}, "r²SCAN": {"forms": 2, "paths": 2}}, "forms": [{"form": "A", "Zr": {"neighbours_A": {"Cu": [2.57, 2.57, 2.57, 2.57, 2.64, 2.64, 2.74, 2.74, 2.74, 2.74, 2.83]}, "next_atom_beyond_those_A": 3.25, "Voronoi_volume_A3": 14.6, "from_the_nearest_Cu_site_A": 0.35, "Bader_charge_e": 1.55}, "emptiest_Cu_site_before_it_was_emptied": {"neighbours_A": {"Cu": [2.53, 2.53, 2.53, 2.53, 2.53, 2.53, 2.53, 2.53, 2.53, 2.53, 2.53, 2.53]}, "next_atom_beyond_those_A": 3.58, "Voronoi_volume_A3": 11.4}, "nearest_atom_to_that_site_now_A": 2.18, "Zr_to_that_A": 2.18, "over_the_lowest_form_eV": {"r²SCAN": 0.0}}, {"form": "B", "Zr": {"neighbours_A": {"Cu": [2.62, 2.63, 2.63, 2.63, 2.63, 2.63, 2.63, 2.64, 2.64, 2.64, 2.65, 2.65]}, "next_atom_beyond_those_A": 3.54, "Voronoi_volume_A3": 12.9, "from_the_nearest_Cu_site_A": 0.03, "Bader_charge_e": 1.51}, "emptiest_Cu_site_before_it_was_emptied": {"neighbours_A": {"Cu": [2.53, 2.53, 2.53, 2.53, 2.53, 2.53, 2.53, 2.53, 2.53, 2.53, 2.53, 2.53]}, "next_atom_beyond_those_A": 3.58, "Voronoi_volume_A3": 11.4}, "nearest_atom_to_that_site_now_A": 2.42, "Zr_to_that_A": 4.36, "over_the_lowest_form_eV": {"r²SCAN": 0.24}}], "lowest_form_over_the_lowest_state_of_Zr_here_eV": {"r²SCAN": 0.86, "PBEsol": 0.96, "RPBE": 0.81}, "main_hops": [{"hop": 1, "between_forms": ["A", "A"], "atoms_that_move_A": [["Zr", 1.84]], "Zr_at_the_top": {"neighbours_A": {"Cu": [2.49, 2.49, 2.5, 2.5, 2.8, 2.81, 2.81, 2.81]}, "next_atom_beyond_those_A": 3.27, "Voronoi_volume_A3": 15.7, "Bader_charge_e": 1.59}, "top_over_its_two_ends_eV": {"r²SCAN": [0.28, 0.28]}, "top_over_the_lowest_form_eV": {"r²SCAN": 0.28}}, {"hop": 2, "between_forms": ["A", "B"], "atoms_that_move_A": [["Cu", 2.4]], "Cu_at_the_top": {"neighbours_A": {"Cu": [2.33, 2.34, 2.35, 2.35]}, "next_atom_beyond_those_A": 2.7, "Voronoi_volume_A3": 14.4, "Bader_charge_e": -0.0}, "top_over_its_two_ends_eV": {"r²SCAN": [0.7, 0.45]}, "top_over_the_lowest_form_eV": {"r²SCAN": 0.7}}], "lowest_route_in_any_direction": {"hops_in_a_repeat": 7, "repeat_A": 2.53, "highest_hop": 2, "migration_barrier_eV": {"r²SCAN": 0.7, "PBEsol": 0.71, "RPBE": 0.58}}}, {"defect": "Zr as an interstitial, or on a site beside an interstitial Cu atom", "not_calculated": "The learned potential put this defect's forms, and any routes that it found, over 1 eV above another's."}], "at_the_interface": [{"defect": "Zr on a site", "searched": {"PET-MAD": {"starts": 26, "forms": 10}, "r²SCAN": {"forms": 3}}, "forms": [{"form": "A", "Zr": {"height_A": -3.14, "neighbours_A": {"Cu": [2.64, 2.64, 2.64, 2.67, 2.67, 2.67, 2.67, 2.67, 2.67, 2.67, 2.67, 2.67]}, "next_atom_beyond_those_A": 3.49, "Voronoi_volume_A3": 13.4, "from_the_nearest_Cu_site_A": 0.01, "Bader_charge_e": 1.53}, "over_the_lowest_form_eV": {"r²SCAN": 0.0}}, {"form": "B", "Zr": {"height_A": -3.14, "neighbours_A": {"Cu": [2.59, 2.61, 2.63, 2.63, 2.64, 2.66, 2.66, 2.68, 2.68, 2.69, 2.7, 2.78]}, "next_atom_beyond_those_A": 3.17, "Voronoi_volume_A3": 13.3, "from_the_nearest_Cu_site_A": 0.03, "Bader_charge_e": 1.51}, "over_the_lowest_form_eV": {"r²SCAN": 0.09}}, {"form": "C", "Zr": {"height_A": -3.14, "neighbours_A": {"Cu": [2.54, 2.62, 2.63, 2.64, 2.65, 2.67, 2.68, 2.68, 2.69, 2.7, 2.75, 2.81]}, "next_atom_beyond_those_A": 3.35, "Voronoi_volume_A3": 13.4, "from_the_nearest_Cu_site_A": 0.07, "Bader_charge_e": 1.53}, "over_the_lowest_form_eV": {"r²SCAN": 0.09}}], "lowest_form_over_the_lowest_state_of_Zr_here_eV": {"r²SCAN": 0.0, "PBEsol": 0.0, "RPBE": 0.0}}, {"defect": "Zr in place of Cu, with one Cu vacancy", "searched": {"PET-MAD": {"starts": 270, "forms": 212, "paths": 546}, "r²SCAN": {"forms": 41, "paths": 31, "further_tops_looked_at": 15}}, "forms": [{"form": "A", "Zr": {"height_A": -2.89, "neighbours_A": {"Cu": [2.53, 2.55, 2.56, 2.62, 2.67, 2.7, 2.71, 2.74, 2.77, 2.78, 2.84, 2.97, 3.25]}, "next_atom_beyond_those_A": 3.64, "Voronoi_volume_A3": 14.3, "from_the_nearest_Cu_site_A": 0.5, "Bader_charge_e": 1.55}, "emptiest_Cu_site_before_it_was_emptied": {"height_A": -1.46, "neighbours_A": {"Cu": [2.38, 2.38, 2.38, 2.46, 2.46, 2.46, 2.48, 2.48, 2.48], "Ta": [2.48]}, "next_atom_beyond_those_A": 3.43, "Voronoi_volume_A3": 11.2}, "nearest_atom_to_that_site_now_A": 1.89, "Zr_to_that_A": 1.89, "over_the_lowest_form_eV": {"r²SCAN": 0.0}}, {"form": "B", "Zr": {"height_A": -1.24, "neighbours_A": {"Cu": [2.49, 2.63, 2.66, 2.7, 2.72, 2.72, 2.8, 2.86, 3.0, 3.11], "Ta": [2.81, 2.95]}, "next_atom_beyond_those_A": 3.44, "Voronoi_volume_A3": 15.2, "from_the_nearest_Cu_site_A": 0.39, "Bader_charge_e": 1.4}, "emptiest_Cu_site_before_it_was_emptied": {"height_A": -1.46, "neighbours_A": {"Cu": [2.38, 2.38, 2.38, 2.46, 2.46, 2.46, 2.48, 2.48, 2.48], "Ta": [2.48]}, "next_atom_beyond_those_A": 3.43, "Voronoi_volume_A3": 11.2}, "nearest_atom_to_that_site_now_A": 1.91, "Zr_to_that_A": 6.98, "over_the_lowest_form_eV": {"r²SCAN": 0.01}}, {"form": "C", "Zr": {"height_A": -2.41, "neighbours_A": {"Cu": [2.58, 2.62, 2.62, 2.66, 2.73, 2.77, 2.82, 2.83, 2.86, 2.91, 3.09, 3.13, 3.18, 3.23, 3.3]}, "next_atom_beyond_those_A": 3.64, "Voronoi_volume_A3": 15.9, "from_the_nearest_Cu_site_A": 0.87, "Bader_charge_e": 1.63}, "emptiest_Cu_site_before_it_was_emptied": {"height_A": -1.1, "neighbours_A": {"Cu": [2.42, 2.44, 2.44, 2.46, 2.46, 2.52, 2.67, 2.71, 3.0], "Ta": [2.56, 2.87]}, "next_atom_beyond_those_A": 3.23, "Voronoi_volume_A3": 12.6}, "nearest_atom_to_that_site_now_A": 1.55, "Zr_to_that_A": 1.55, "over_the_lowest_form_eV": {"r²SCAN": 0.07}}, {"form": "D", "Zr": {"height_A": -3.12, "neighbours_A": {"Cu": [2.53, 2.61, 2.63, 2.65, 2.66, 2.68, 2.69, 2.7, 2.7, 2.71, 2.77, 2.82]}, "next_atom_beyond_those_A": 3.31, "Voronoi_volume_A3": 13.5, "from_the_nearest_Cu_site_A": 0.09, "Bader_charge_e": 1.53}, "emptiest_Cu_site_before_it_was_emptied": {"height_A": -1.46, "neighbours_A": {"Cu": [2.38, 2.38, 2.38, 2.46, 2.46, 2.46, 2.48, 2.48, 2.48], "Ta": [2.48]}, "next_atom_beyond_those_A": 3.43, "Voronoi_volume_A3": 11.2}, "nearest_atom_to_that_site_now_A": 2.18, "Zr_to_that_A": 6.49, "over_the_lowest_form_eV": {"r²SCAN": 0.13}}, {"form": "E", "Zr": {"height_A": -1.4, "neighbours_A": {"Cu": [2.47, 2.58, 2.59, 2.63, 2.67, 2.74, 2.77, 2.86, 3.07], "Ta": [3.01, 3.05]}, "next_atom_beyond_those_A": 3.25, "Voronoi_volume_A3": 15.8, "from_the_nearest_Cu_site_A": 0.39, "Bader_charge_e": 1.46}, "emptiest_Cu_site_before_it_was_emptied": {"height_A": -3.15, "neighbours_A": {"Cu": [2.44, 2.5, 2.51, 2.51, 2.53, 2.54, 2.57, 2.58, 2.58, 2.6, 2.6, 2.67]}, "next_atom_beyond_those_A": 3.21, "Voronoi_volume_A3": 11.7}, "nearest_atom_to_that_site_now_A": 2.18, "Zr_to_that_A": 2.18, "over_the_lowest_form_eV": {"r²SCAN": 0.85}}, {"form": "F", "Zr": {"height_A": -2.86, "neighbours_A": {"Cu": [2.52, 2.59, 2.62, 2.62, 2.63, 2.72, 2.75, 2.77, 2.8, 2.81, 2.85, 2.89]}, "next_atom_beyond_those_A": 3.39, "Voronoi_volume_A3": 14.6, "from_the_nearest_Cu_site_A": 0.37, "Bader_charge_e": 1.55}, "emptiest_Cu_site_before_it_was_emptied": {"height_A": -1.07, "neighbours_A": {"Cu": [2.39, 2.42, 2.49, 2.52, 2.54, 2.54, 2.57, 2.65, 3.0], "Ta": [2.66, 2.8, 3.01]}, "next_atom_beyond_those_A": 3.43, "Voronoi_volume_A3": 12.5}, "nearest_atom_to_that_site_now_A": 2.2, "Zr_to_that_A": 2.2, "over_the_lowest_form_eV": {"r²SCAN": 0.98}}, {"form": "G", "Zr": {"height_A": -3.13, "neighbours_A": {"Cu": [2.55, 2.63, 2.64, 2.64, 2.67, 2.67, 2.68, 2.69, 2.7, 2.71, 2.72, 2.84]}, "next_atom_beyond_those_A": 3.36, "Voronoi_volume_A3": 13.5, "from_the_nearest_Cu_site_A": 0.08, "Bader_charge_e": 1.53}, "emptiest_Cu_site_before_it_was_emptied": {"height_A": -1.04, "neighbours_A": {"Cu": [2.39, 2.44, 2.51, 2.52, 2.55, 2.55, 2.57, 2.67, 3.0], "Ta": [2.64, 2.76, 2.98]}, "next_atom_beyond_those_A": 3.5, "Voronoi_volume_A3": 12.6}, "nearest_atom_to_that_site_now_A": 2.04, "Zr_to_that_A": 4.44, "over_the_lowest_form_eV": {"r²SCAN": 1.3}}], "lowest_form_over_the_lowest_state_of_Zr_here_eV": {"r²SCAN": 0.12, "PBEsol": 0.2}, "main_hops": [{"hop": 1, "between_forms": ["F", "E"], "atoms_that_move_A": [["Zr", 1.81]], "Zr_at_the_top": {"height_A": -2.1, "neighbours_A": {"Cu": [2.42, 2.54, 2.55, 2.62, 2.7, 2.76, 2.83, 2.92]}, "next_atom_beyond_those_A": 3.17, "Voronoi_volume_A3": 16.3, "Bader_charge_e": 1.58}, "top_over_its_two_ends_eV": {"r²SCAN": [0.25, 0.38]}, "top_over_the_lowest_form_eV": {"r²SCAN": 1.24}}, {"hop": 2, "between_forms": ["one that isn't listed", "G"], "atoms_that_move_A": [["Cu", 2.12], ["Cu", 2.11]], "Cu_at_the_top": {"height_A": -1.09, "neighbours_A": {"Cu": [2.38, 2.43, 2.51, 2.54, 2.59, 2.61, 2.88, 2.95, 3.03], "Ta": [2.54, 2.96, 3.1]}, "next_atom_beyond_those_A": 3.7, "Voronoi_volume_A3": 14.1, "Bader_charge_e": -0.19}, "top_over_the_lowest_form_eV": {"r²SCAN": 1.33}}, {"hop": 3, "between_forms": ["one that isn't listed", "one that isn't listed"], "atoms_that_move_A": [["Cu", 2.32]], "Cu_at_the_top": {"height_A": -3.19, "neighbours_A": {"Cu": [2.35, 2.36, 2.36, 2.4]}, "next_atom_beyond_those_A": 2.72, "Voronoi_volume_A3": 14.6, "Bader_charge_e": -0.04}, "top_over_the_lowest_form_eV": {"r²SCAN": 1.35}}, {"hop": 4, "between_forms": ["F", "one that isn't listed"], "atoms_that_move_A": [["Cu", 2.2]], "Cu_at_the_top": {"height_A": -1.04, "neighbours_A": {"Cu": [2.33, 2.4, 2.4, 2.86, 2.89], "Ta": [2.55, 2.77], "Zr": [2.81]}, "next_atom_beyond_those_A": 3.17, "Voronoi_volume_A3": 15.5, "Bader_charge_e": -0.27}, "top_over_the_lowest_form_eV": {"r²SCAN": 1.36}}, {"hop": 5, "between_forms": ["G", "D"], "atoms_that_move_A": [["Cu", 2.23], ["Cu", 2.17]], "Cu_at_the_top": {"height_A": -0.99, "neighbours_A": {"Cu": [2.35, 2.36, 2.47, 2.7, 2.75, 2.91, 2.94], "Ta": [2.61, 2.68]}, "next_atom_beyond_those_A": 3.02, "Voronoi_volume_A3": 14.6, "Bader_charge_e": -0.23}, "top_over_its_two_ends_eV": {"r²SCAN": [0.08, 1.24]}, "top_over_the_lowest_form_eV": {"r²SCAN": 1.38}}], "lowest_route_along_[-101]": {"hops_in_a_repeat": 56, "repeat_A": {"[-101]": 2.53, "[1-21]": 8.76}, "highest_hop": 5, "migration_barrier_eV": {"r²SCAN": 1.38, "PBEsol": 1.34, "RPBE": 1.21}}, "lowest_route_along_[1-21]": {"hops_in_a_repeat": 56, "repeat_A": {"[-101]": 2.53, "[1-21]": 8.76}, "highest_hop": 5, "migration_barrier_eV": {"r²SCAN": 1.38, "PBEsol": 1.34, "RPBE": 1.21}}}, {"defect": "Zr as an interstitial, or on a site beside an interstitial Cu atom", "not_calculated": "The learned potential put this defect's forms, and any routes that it found, over 1 eV above another's."}], "result": {"in the perfect crystal": {"carried_in_r²SCAN_by": "Zr in place of Cu, with one Cu vacancy", "activation_energy_eV": {"r²SCAN": 1.55, "PBEsol": 1.67, "RPBE": 1.39}}, "along [-101]": {"carried_in_r²SCAN_by": "Zr in place of Cu, with one Cu vacancy", "activation_energy_eV": {"r²SCAN": 1.49, "PBEsol": 1.54, "RPBE": 1.35}}, "along [1-21]": {"carried_in_r²SCAN_by": "Zr in place of Cu, with one Cu vacancy", "activation_energy_eV": {"r²SCAN": 1.49, "PBEsol": 1.54, "RPBE": 1.35}}, "segregation_energy_eV_negative_if_bound": {"r²SCAN": -0.3, "PBEsol": -0.3}, "easiest_top_over_the_lowest_state_in_the_perfect_crystal_eV": {"r²SCAN": 1.19, "PBEsol": 1.24, "RPBE": 0.98}, "easiest_direction_less_the_perfect_crystal_eV": {"r²SCAN": -0.06, "PBEsol": -0.13, "RPBE": -0.03}, "with_the_segregation_energy_counted": {"about": "That difference plus the segregation energy is the change in the activation energy of the flux of Zr, while it's dilute and in equilibrium with the perfect crystal. A strongly bound one soon fills its sites, and then gains less.", "easiest_direction_less_the_perfect_crystal_eV": {"r²SCAN": -0.37, "PBEsol": -0.44, "RPBE": -0.4}, "agreement": "The methods agree on the sign. In r²SCAN, PBEsol and RPBE that flux has a lower activation energy along the interface. They span 0.07 eV, or 16% of the largest."}, "log10_rates": {"about": "The common logarithm of (kT/h) exp(−E/kT), per second, with that activation energy as E. The prefactor is assumed, and entropies and correlation are left out, so it may be off by a few powers of ten.", "at_100_C": {"easiest direction": {"r²SCAN": -7.2, "PBEsol": -7.9, "RPBE": -5.3, "spread": 2.6}, "perfect crystal": {"r²SCAN": -8.0, "PBEsol": -9.7, "RPBE": -5.9, "spread": 3.8}}, "at_400_C": {"easiest direction": {"r²SCAN": 2.0, "PBEsol": 1.6, "RPBE": 3.0, "spread": 1.4}, "perfect crystal": {"r²SCAN": 1.5, "PBEsol": 0.6, "RPBE": 2.7, "spread": 2.1}}}}, "structures": {"of": "Zr in place of Cu, with one Cu vacancy, at the interface, relaxed in r²SCAN", "cell_A": [[11.3773, 10.9478, 0.0], [-15.1698, 4.3791, 0.0], [0.0, 0.0, 24.4581]], "interface_at_z_A": 12.23, "symbols": "N N N N N N N N N Ta Ta Ta Ta Ta Ta Ta Ta Ta N N N N N N N N N Ta Ta Ta Ta Ta Ta Ta Ta Ta N N N N N N N N N Ta Ta Ta Ta Ta Ta Ta Ta Ta Cu Cu Cu Cu Cu Cu Cu Cu Cu Cu Cu Cu Cu Cu Cu Cu Cu Cu Cu Cu Cu Cu Cu Cu Cu Cu Cu Cu Cu Cu Cu Cu Cu Cu Cu Cu Cu Cu Cu Ta Ta Ta Ta Ta Ta Ta Ta Ta N N N N N N N N N Ta Ta Ta Ta Ta Ta Ta Ta Ta Ta Ta Ta Ta Ta Ta Ta Ta Ta Ta Ta Ta Ta Ta Ta Ta Ta Ta N N N N N N N N N Ta Ta Ta Ta Ta Ta Ta Ta Ta Ta Ta Ta Ta Ta Ta Ta Ta Ta Ta Ta Ta Ta Ta Ta Ta Ta Ta N N N N N N N N N Ta Ta Ta Ta Ta Ta Ta Ta Ta Ta Ta Ta Ta Ta Ta Ta Ta Ta Cu Cu Cu Cu Cu Cu Cu Cu Cu Cu Cu Cu Cu Cu Cu Cu Cu Cu Cu Cu Cu Cu Cu Cu Cu Cu Cu Cu Cu Cu Cu Cu Cu Cu Cu Cu Cu Cu Cu Cu Cu Cu Cu Cu Cu Cu Cu Cu Cu Cu Cu Cu Cu Cu Cu Cu Cu Cu Cu Cu Cu Cu Cu Cu Cu Cu Cu Cu Cu Cu Cu Cu Cu Cu Cu Cu Cu Cu Cu Cu Cu Cu Cu Cu Cu Cu Cu Cu Cu Cu Cu Cu Cu Cu Cu Cu Cu Cu Cu Cu Cu Cu Cu Cu Cu Cu Cu Cu Cu Cu Cu Cu Cu Cu Cu Cu Cu Cu Cu Cu Cu Cu Cu Cu Cu Cu Cu Cu Cu Cu Cu Cu Cu Cu Cu Cu Cu Cu Cu Cu Cu Cu Cu Cu Cu Cu Cu Cu Cu Cu Cu Cu Cu Cu Cu Cu Cu Cu Cu Cu Cu Cu Cu Cu Cu Cu Cu Cu Cu Cu Cu Cu Cu Cu Cu Cu Cu Cu Cu Cu Cu Cu Cu Cu Cu Cu Cu Cu Cu Cu Cu Cu Cu Cu Cu Cu Cu Cu Cu Cu Cu Cu Cu Cu Cu Cu Cu Cu Cu Cu Cu Cu Cu Cu Cu Cu Cu Cu Cu Cu Cu Cu Cu Cu Cu Cu Cu Cu Cu Cu Cu Cu Zr", "lowest_form_A": [[1.26, 7.54, 19.55], [5.49, 3.16, 19.59], [-1.69, 6.8, 19.56], [3.37, 5.35, 19.55], [2.53, 2.43, 19.56], [-4.65, 6.08, 19.56], [0.41, 4.61, 19.55], [-0.44, 1.72, 19.59], [-2.54, 3.87, 19.59], [0.0, 6.32, 20.85], [4.21, 1.93, 20.85], [-2.97, 5.6, 20.85], [2.1, 4.14, 20.85], [1.27, 1.22, 20.85], [2.94, 7.04, 20.85], [-0.84, 3.46, 20.9], [7.21, 2.64, 20.9], [5.0, 4.84, 20.9], [-5.07, 14.11, 19.55], [-0.83, 9.73, 19.59], [-8.01, 13.37, 19.56], [-2.95, 11.92, 19.55], [-3.79, 9.0, 19.56], [-10.97, 12.65, 19.56], [-5.91, 11.18, 19.55], [-6.76, 8.29, 19.59], [-8.87, 10.44, 19.59], [-6.32, 12.89, 20.85], [-2.11, 8.5, 20.85], [-9.29, 12.17, 20.85], [-4.23, 10.71, 20.85], [-5.05, 7.79, 20.85], [-3.38, 13.61, 20.85], [-7.16, 10.03, 20.9], [0.88, 9.21, 20.9], [-1.32, 11.41, 20.9], [3.78, 16.3, 19.55], [8.02, 11.92, 19.59], [0.84, 15.56, 19.56], [5.9, 14.11, 19.55], [5.06, 11.19, 19.56], [-2.12, 14.84, 19.56], [2.94, 13.37, 19.55], [2.09, 10.48, 19.59], [-0.02, 12.63, 19.59], [2.53, 15.08, 20.85], [6.74, 10.69, 20.85], [-0.44, 14.36, 20.85], [4.62, 12.9, 20.85], [3.8, 9.98, 20.85], [5.47, 15.8, 20.85], [1.68, 12.22, 20.9], [9.73, 11.4, 20.9], [7.53, 13.6, 20.9], [5.65, 5.27, 23.28], [-4.49, 5.15, 23.07], [0.28, 0.52, 23.12], [-0.79, 2.68, 23.28], [-1.87, 5.09, 23.12], [-3.38, 7.3, 23.03], [1.64, 2.77, 23.07], [0.53, 4.94, 23.03], [-0.96, 7.4, 23.07], [4.1, 3.13, 23.12], [3.03, 5.29, 23.03], [1.48, 7.28, 23.03], [6.5, 2.99, 23.28], [-0.67, 11.84, 23.28], [-10.81, 11.72, 23.07], [-6.04, 7.09, 23.12], [-7.12, 9.25, 23.28], [-8.19, 11.66, 23.12], [-9.7, 13.86, 23.03], [-4.68, 9.33, 23.07], [-5.79, 11.51, 23.03], [-7.28, 13.97, 23.07], [-2.22, 9.7, 23.12], [-3.29, 11.86, 23.03], [-4.84, 13.85, 23.03], [0.18, 9.56, 23.28], [8.18, 14.03, 23.28], [-1.96, 13.91, 23.07], [2.81, 9.28, 23.12], [1.73, 11.44, 23.28], [0.66, 13.85, 23.12], [-0.85, 16.05, 23.03], [4.17, 11.52, 23.07], [3.06, 13.7, 23.03], [1.57, 16.16, 23.07], [6.62, 11.89, 23.12], [5.56, 14.05, 23.03], [4.01, 16.04, 23.03], [9.03, 11.75, 23.28], [5.93, 1.49, 13.4], [3.74, 3.68, 13.39], [-3.37, 7.29, 13.25], [1.69, 5.84, 13.39], [0.83, 2.93, 13.33], [2.53, 8.72, 13.34], [-1.21, 5.11, 13.34], [6.73, 4.37, 13.4], [4.64, 6.54, 13.36], [1.26, 7.54, 14.68], [5.46, 3.17, 14.68], [-1.69, 6.82, 14.62], [3.38, 5.37, 14.69], [2.53, 2.38, 14.61], [-4.61, 6.08, 14.63], [0.43, 4.62, 14.68], [-0.4, 1.69, 14.64], [-2.51, 3.9, 14.65], [-0.0, 6.32, 15.93], [4.21, 1.94, 15.92], [-2.94, 5.59, 15.91], [2.11, 4.13, 15.94], [1.28, 1.21, 15.9], [2.95, 7.06, 15.94], [-0.83, 3.4, 15.93], [7.17, 2.68, 15.95], [5.06, 4.87, 15.95], [5.89, 1.46, 18.29], [3.79, 3.64, 18.29], [-3.38, 7.3, 18.28], [1.68, 5.84, 18.28], [0.83, 2.91, 18.28], [8.85, 2.19, 18.29], [-1.27, 5.1, 18.29], [6.74, 4.38, 18.32], [4.64, 6.57, 18.29], [-0.39, 8.05, 13.35], [-2.55, 10.25, 13.34], [-9.69, 13.87, 13.26], [-4.63, 12.41, 13.4], [-5.5, 9.5, 13.36], [-3.78, 15.29, 13.34], [-7.55, 11.68, 13.35], [0.42, 10.94, 13.37], [-1.68, 13.12, 13.32], [-5.05, 14.11, 14.68], [-0.85, 9.74, 14.65], [-8.02, 13.39, 14.63], [-2.94, 11.93, 14.67], [-3.79, 8.98, 14.63], [-10.94, 12.66, 14.63], [-5.9, 11.18, 14.68], [-6.73, 8.26, 14.66], [-8.84, 10.47, 14.66], [-6.32, 12.9, 15.93], [-2.1, 8.51, 15.91], [-9.26, 12.17, 15.92], [-4.2, 10.7, 15.93], [-5.04, 7.78, 15.92], [-3.36, 13.63, 15.93], [-7.16, 9.97, 15.94], [0.84, 9.25, 15.94], [-1.26, 11.44, 15.93], [-0.43, 8.03, 18.29], [-2.53, 10.21, 18.29], [-9.7, 13.86, 18.28], [-4.64, 12.4, 18.28], [-5.49, 9.48, 18.28], [2.52, 8.76, 18.29], [-7.6, 11.67, 18.29], [0.42, 10.95, 18.31], [-1.68, 13.13, 18.28], [8.46, 10.24, 13.36], [6.3, 12.43, 13.35], [-0.84, 16.05, 13.1], [4.22, 14.59, 13.4], [3.34, 11.68, 13.35], [5.06, 17.48, 13.35], [1.3, 13.87, 13.34], [9.28, 13.13, 13.39], [7.18, 15.29, 13.35], [3.81, 16.3, 14.69], [8.0, 11.92, 14.65], [0.81, 15.58, 14.6], [5.91, 14.11, 14.68], [5.06, 11.17, 14.63], [-2.06, 14.86, 14.58], [2.95, 13.37, 14.68], [2.11, 10.44, 14.65], [0.0, 12.66, 14.63], [2.52, 15.08, 15.93], [6.74, 10.7, 15.92], [-0.42, 14.36, 15.9], [4.64, 12.89, 15.94], [3.8, 9.97, 15.92], [5.49, 15.81, 15.94], [1.68, 12.16, 15.93], [9.7, 11.43, 15.93], [7.6, 13.62, 15.94], [8.42, 10.22, 18.29], [6.32, 12.4, 18.29], [-0.85, 16.05, 18.28], [4.21, 14.59, 18.28], [3.36, 11.67, 18.28], [11.37, 10.95, 18.28], [1.25, 13.86, 18.28], [9.27, 13.14, 18.31], [7.16, 15.32, 18.29], [6.73, 4.37, 0.89], [-3.36, 4.43, 0.81], [-4.65, 6.57, 0.72], [0.46, 2.13, 0.81], [-0.81, 4.32, 0.76], [-2.13, 6.55, 0.72], [2.96, 2.17, 0.73], [1.73, 4.35, 0.69], [0.38, 6.52, 0.68], [5.4, 2.16, 0.82], [4.23, 4.43, 0.77], [2.93, 6.61, 0.68], [7.93, 2.17, 0.77], [-0.84, 1.44, 2.85], [-2.12, 3.65, 2.85], [-3.39, 5.84, 2.83], [1.7, 1.44, 2.84], [0.43, 3.64, 2.81], [-0.85, 5.82, 2.8], [4.2, 1.43, 2.85], [2.95, 3.63, 2.81], [1.68, 5.82, 2.77], [0.41, 8.0, 2.81], [5.45, 3.62, 2.87], [4.19, 5.84, 2.82], [2.94, 8.02, 2.8], [-2.11, 5.09, 4.88], [-3.38, 7.28, 4.88], [1.67, 2.91, 4.89], [0.42, 5.1, 4.88], [-0.84, 7.28, 4.87], [4.2, 2.9, 4.92], [2.94, 5.09, 4.89], [1.68, 7.27, 4.88], [6.73, 2.89, 4.91], [5.46, 5.08, 4.9], [-4.65, 5.08, 4.88], [0.42, 0.71, 4.89], [-0.85, 2.91, 4.88], [-0.84, 4.35, 6.95], [-2.1, 6.54, 6.91], [2.92, 2.18, 6.97], [1.67, 4.38, 6.98], [0.42, 6.55, 6.98], [5.45, 2.15, 7.02], [4.21, 4.37, 6.99], [2.94, 6.55, 6.99], [7.97, 2.16, 6.98], [6.73, 4.34, 6.97], [-3.38, 4.35, 6.93], [-4.66, 6.55, 6.92], [0.38, 2.18, 6.93], [0.45, 3.6, 9.09], [-0.85, 5.72, 9.02], [2.96, 3.74, 9.03], [1.67, 5.86, 9.1], [0.39, 8.01, 9.08], [5.5, 3.64, 9.08], [4.22, 5.89, 9.08], [2.89, 8.08, 9.02], [-0.91, 1.46, 9.04], [-2.13, 3.61, 9.02], [-3.39, 5.81, 8.9], [1.54, 1.43, 8.97], [2.29, 2.84, 11.16], [0.57, 4.91, 11.2], [-0.89, 6.9, 11.12], [4.75, 2.69, 11.33], [3.06, 5.21, 11.2], [1.57, 7.29, 11.2], [7.06, 2.91, 11.19], [5.44, 5.02, 11.18], [-4.83, 5.42, 11.13], [-0.95, 3.07, 11.17], [-2.46, 5.01, 11.09], [-3.29, 7.32, 10.76], [0.41, 10.94, 0.88], [-9.68, 11.0, 0.81], [-10.96, 13.14, 0.72], [-5.87, 8.7, 0.81], [-7.14, 10.89, 0.76], [-8.45, 13.12, 0.72], [-3.37, 8.74, 0.72], [-4.59, 10.92, 0.68], [-5.95, 13.09, 0.68], [-0.92, 8.73, 0.8], [-2.1, 11.0, 0.76], [-3.4, 13.18, 0.68], [1.62, 8.74, 0.76], [-7.16, 8.0, 2.86], [-8.44, 10.22, 2.86], [-9.71, 12.41, 2.83], [-4.63, 8.01, 2.83], [-5.9, 10.21, 2.82], [-7.17, 12.39, 2.8], [-2.13, 8.0, 2.82], [-3.38, 10.2, 2.8], [-4.65, 12.39, 2.78], [-5.91, 14.57, 2.82], [-0.87, 10.2, 2.84], [-2.13, 12.4, 2.82], [-3.38, 14.58, 2.8], [-8.43, 11.66, 4.89], [-9.69, 13.85, 4.88], [-4.65, 9.48, 4.88], [-5.9, 11.67, 4.89], [-7.16, 13.85, 4.88], [-2.12, 9.47, 4.88], [-3.39, 11.66, 4.89], [-4.64, 13.84, 4.89], [0.42, 9.47, 4.87], [-0.85, 11.65, 4.88], [-10.97, 11.65, 4.88], [-5.92, 7.27, 4.89], [-7.18, 9.47, 4.9], [-7.16, 10.9, 6.97], [-8.41, 13.1, 6.92], [-3.36, 8.75, 6.91], [-4.64, 10.92, 6.99], [-5.9, 13.11, 6.99], [-0.82, 8.75, 6.92], [-2.1, 10.93, 6.95], [-3.38, 13.11, 6.99], [1.67, 8.74, 6.95], [0.42, 10.92, 6.94], [-9.69, 10.9, 6.93], [-10.97, 13.11, 6.91], [-5.92, 8.74, 6.94], [-5.85, 10.16, 9.1], [-7.18, 12.3, 9.03], [-2.04, 7.99, 8.88], [-3.28, 10.19, 9.02], [-4.65, 12.37, 9.1], [-5.96, 14.56, 9.1], [-0.8, 10.2, 9.02], [-2.15, 12.36, 9.07], [-3.49, 14.6, 9.05], [-7.16, 8.04, 9.03], [-8.43, 10.18, 9.04], [-9.72, 12.36, 8.9], [-4.62, 8.05, 8.9], [-4.2, 9.59, 11.16], [-5.8, 11.53, 11.21], [-7.23, 13.49, 11.13], [-1.76, 9.22, 11.11], [-3.25, 11.85, 11.21], [-4.73, 13.87, 11.2], [0.62, 9.48, 11.17], [-0.88, 11.57, 11.15], [-11.18, 11.95, 11.12], [-5.71, 7.7, 11.11], [-7.22, 9.62, 11.18], [-8.76, 11.58, 11.09], [-9.64, 13.84, 10.77], [9.26, 13.13, 0.88], [-0.83, 13.19, 0.81], [-2.12, 15.33, 0.72], [2.99, 10.89, 0.81], [1.72, 13.08, 0.76], [0.4, 15.31, 0.73], [5.48, 10.93, 0.72], [4.26, 13.12, 0.68], [2.9, 15.28, 0.69], [7.93, 10.92, 0.81], [6.76, 13.19, 0.76], [5.45, 15.37, 0.68], [10.46, 10.92, 0.76], [1.69, 10.2, 2.85], [0.42, 12.41, 2.85], [-0.86, 14.6, 2.84], [4.22, 10.2, 2.83], [2.96, 12.4, 2.82], [1.68, 14.58, 2.81], [6.72, 10.19, 2.83], [5.47, 12.4, 2.8], [4.21, 14.58, 2.78], [2.93, 16.76, 2.84], [7.98, 12.39, 2.85], [6.72, 14.59, 2.82], [5.46, 16.77, 2.8], [0.42, 13.84, 4.88], [-0.85, 16.04, 4.92], [4.21, 11.67, 4.88], [2.95, 13.86, 4.9], [1.68, 16.04, 4.92], [6.73, 11.66, 4.88], [5.46, 13.85, 4.89], [4.2, 16.03, 4.9], [9.27, 11.66, 4.88], [7.99, 13.85, 4.88], [-2.12, 13.84, 4.89], [2.95, 9.46, 4.88], [1.68, 11.67, 4.89], [1.7, 13.09, 6.97], [0.41, 15.26, 6.97], [5.49, 10.95, 6.92], [4.22, 13.13, 6.99], [2.93, 15.3, 7.02], [8.02, 10.94, 6.93], [6.75, 13.14, 6.96], [5.46, 15.31, 6.99], [10.51, 10.93, 6.97], [9.26, 13.12, 6.95], [-0.85, 13.08, 6.92], [-2.14, 15.31, 6.94], [2.94, 10.93, 6.93], [3.04, 12.3, 9.09], [1.72, 14.4, 9.08], [6.79, 10.18, 8.9], [5.57, 12.42, 9.03], [4.24, 14.57, 9.11], [2.95, 16.74, 9.12], [8.02, 12.39, 9.03], [6.76, 14.64, 9.08], [5.44, 16.83, 9.03], [1.68, 10.23, 9.02], [0.39, 12.35, 9.02], [-1.02, 14.43, 8.93], [4.25, 10.22, 8.9], [4.66, 11.71, 11.15], [3.12, 13.64, 11.21], [1.77, 15.61, 11.24], [7.07, 11.38, 11.11], [5.6, 13.98, 11.21], [4.17, 16.04, 11.2], [9.46, 11.66, 11.18], [7.95, 13.72, 11.17], [-2.28, 14.32, 11.12], [3.08, 9.86, 11.09], [1.61, 11.81, 11.16], [0.08, 13.86, 11.07], [-3.25, 16.51, 11.14], [4.06, 1.29, 9.34]], "top_of_the_easiest_route_A": [[1.26, 7.54, 19.55], [5.49, 3.16, 19.59], [-1.69, 6.8, 19.56], [3.37, 5.35, 19.55], [2.53, 2.43, 19.56], [-4.65, 6.08, 19.56], [0.41, 4.61, 19.55], [-0.44, 1.72, 19.59], [-2.54, 3.87, 19.59], [0.0, 6.32, 20.85], [4.21, 1.93, 20.85], [-2.97, 5.6, 20.85], [2.1, 4.14, 20.85], [1.27, 1.22, 20.85], [2.94, 7.04, 20.85], [-0.84, 3.46, 20.9], [7.21, 2.64, 20.9], [5.0, 4.84, 20.9], [-5.07, 14.11, 19.55], [-0.83, 9.73, 19.59], [-8.01, 13.37, 19.56], [-2.95, 11.92, 19.55], [-3.79, 9.0, 19.56], [-10.97, 12.65, 19.56], [-5.91, 11.18, 19.55], [-6.76, 8.29, 19.59], [-8.87, 10.44, 19.59], [-6.32, 12.89, 20.85], [-2.11, 8.5, 20.85], [-9.29, 12.17, 20.85], [-4.23, 10.71, 20.85], [-5.05, 7.79, 20.85], [-3.38, 13.61, 20.85], [-7.16, 10.03, 20.9], [0.88, 9.21, 20.9], [-1.32, 11.41, 20.9], [3.78, 16.3, 19.55], [8.02, 11.92, 19.59], [0.84, 15.56, 19.56], [5.9, 14.11, 19.55], [5.06, 11.19, 19.56], [-2.12, 14.84, 19.56], [2.94, 13.37, 19.55], [2.09, 10.48, 19.59], [-0.02, 12.63, 19.59], [2.53, 15.08, 20.85], [6.74, 10.69, 20.85], [-0.44, 14.36, 20.85], [4.62, 12.9, 20.85], [3.8, 9.98, 20.85], [5.47, 15.8, 20.85], [1.68, 12.22, 20.9], [9.73, 11.4, 20.9], [7.53, 13.6, 20.9], [5.65, 5.27, 23.28], [-4.49, 5.15, 23.07], [0.28, 0.52, 23.12], [-0.79, 2.68, 23.28], [-1.87, 5.09, 23.12], [-3.38, 7.3, 23.03], [1.64, 2.77, 23.07], [0.53, 4.94, 23.03], [-0.96, 7.4, 23.07], [4.1, 3.13, 23.12], [3.03, 5.29, 23.03], [1.48, 7.28, 23.03], [6.5, 2.99, 23.28], [-0.67, 11.84, 23.28], [-10.81, 11.72, 23.07], [-6.04, 7.09, 23.12], [-7.12, 9.25, 23.28], [-8.19, 11.66, 23.12], [-9.7, 13.86, 23.03], [-4.68, 9.33, 23.07], [-5.79, 11.51, 23.03], [-7.28, 13.97, 23.07], [-2.22, 9.7, 23.12], [-3.29, 11.86, 23.03], [-4.84, 13.85, 23.03], [0.18, 9.56, 23.28], [8.18, 14.03, 23.28], [-1.96, 13.91, 23.07], [2.81, 9.28, 23.12], [1.73, 11.44, 23.28], [0.66, 13.85, 23.12], [-0.85, 16.05, 23.03], [4.17, 11.52, 23.07], [3.06, 13.7, 23.03], [1.57, 16.16, 23.07], [6.62, 11.89, 23.12], [5.56, 14.05, 23.03], [4.01, 16.04, 23.03], [9.03, 11.75, 23.28], [5.94, 1.46, 13.36], [3.81, 3.65, 13.41], [-3.35, 7.3, 13.26], [1.75, 5.82, 13.34], [0.85, 2.93, 13.3], [2.53, 8.71, 13.34], [-1.24, 5.11, 13.36], [6.74, 4.39, 13.37], [4.68, 6.57, 13.42], [1.29, 7.52, 14.67], [5.51, 3.15, 14.67], [-1.69, 6.81, 14.65], [3.4, 5.35, 14.68], [2.54, 2.39, 14.6], [-4.62, 6.09, 14.63], [0.45, 4.61, 14.65], [-0.4, 1.69, 14.63], [-2.51, 3.89, 14.65], [0.01, 6.31, 15.93], [4.22, 1.94, 15.92], [-2.94, 5.59, 15.92], [2.12, 4.12, 15.92], [1.28, 1.22, 15.9], [2.97, 7.05, 15.93], [-0.83, 3.4, 15.93], [7.18, 2.68, 15.94], [5.08, 4.86, 15.94], [5.89, 1.46, 18.29], [3.79, 3.64, 18.29], [-3.38, 7.3, 18.28], [1.68, 5.83, 18.28], [0.84, 2.91, 18.28], [8.85, 2.19, 18.29], [-1.27, 5.1, 18.29], [6.74, 4.38, 18.32], [4.64, 6.56, 18.29], [-0.37, 8.07, 13.41], [-2.56, 10.25, 13.34], [-9.65, 13.89, 13.27], [-4.64, 12.41, 13.4], [-5.51, 9.5, 13.34], [-3.79, 15.3, 13.32], [-7.54, 11.69, 13.35], [0.43, 10.94, 13.38], [-1.69, 13.1, 13.35], [-5.04, 14.12, 14.67], [-0.86, 9.74, 14.66], [-8.0, 13.39, 14.64], [-2.95, 11.92, 14.68], [-3.79, 8.98, 14.62], [-10.93, 12.68, 14.63], [-5.89, 11.18, 14.68], [-6.73, 8.26, 14.65], [-8.81, 10.46, 14.67], [-6.32, 12.9, 15.94], [-2.11, 8.51, 15.92], [-9.26, 12.17, 15.92], [-4.21, 10.69, 15.94], [-5.04, 7.78, 15.92], [-3.36, 13.63, 15.94], [-7.15, 9.97, 15.94], [0.85, 9.24, 15.94], [-1.26, 11.42, 15.94], [-0.43, 8.03, 18.28], [-2.53, 10.21, 18.29], [-9.7, 13.86, 18.28], [-4.64, 12.4, 18.28], [-5.48, 9.48, 18.29], [2.52, 8.76, 18.29], [-7.59, 11.67, 18.29], [0.42, 10.94, 18.31], [-1.68, 13.14, 18.29], [8.47, 10.24, 13.34], [6.3, 12.43, 13.35], [-0.8, 15.98, 13.27], [4.21, 14.59, 13.4], [3.34, 11.68, 13.35], [5.05, 17.48, 13.34], [1.3, 13.85, 13.36], [9.29, 13.14, 13.38], [7.15, 15.28, 13.38], [3.8, 16.3, 14.69], [8.0, 11.93, 14.64], [0.86, 15.56, 14.65], [5.9, 14.1, 14.69], [5.06, 11.18, 14.64], [-2.1, 14.84, 14.63], [2.96, 13.36, 14.69], [2.12, 10.44, 14.65], [0.01, 12.65, 14.66], [2.53, 15.08, 15.94], [6.75, 10.71, 15.92], [-0.42, 14.35, 15.92], [4.64, 12.88, 15.94], [3.8, 9.96, 15.92], [5.49, 15.81, 15.94], [1.69, 12.15, 15.94], [9.7, 11.44, 15.93], [7.6, 13.62, 15.94], [8.42, 10.22, 18.28], [6.32, 12.4, 18.29], [-0.85, 16.05, 18.28], [4.21, 14.59, 18.28], [3.36, 11.67, 18.29], [11.37, 10.95, 18.29], [1.25, 13.86, 18.29], [9.27, 13.13, 18.31], [7.16, 15.32, 18.29], [6.72, 4.38, 0.88], [-3.37, 4.44, 0.8], [-4.66, 6.58, 0.72], [0.45, 2.13, 0.81], [-0.82, 4.33, 0.76], [-2.14, 6.56, 0.71], [2.94, 2.18, 0.72], [1.72, 4.36, 0.68], [0.36, 6.53, 0.68], [5.39, 2.17, 0.81], [4.21, 4.44, 0.76], [2.91, 6.62, 0.68], [7.92, 2.17, 0.76], [-0.86, 1.43, 2.84], [-2.14, 3.66, 2.84], [-3.41, 5.86, 2.82], [1.67, 1.45, 2.83], [0.41, 3.65, 2.81], [-0.87, 5.84, 2.78], [4.17, 1.44, 2.83], [2.92, 3.65, 2.8], [1.66, 5.84, 2.77], [0.39, 8.01, 2.8], [5.43, 3.64, 2.85], [4.17, 5.85, 2.82], [2.93, 8.04, 2.78], [-2.14, 5.12, 4.85], [-3.43, 7.32, 4.84], [1.64, 2.93, 4.89], [0.4, 5.12, 4.87], [-0.87, 7.31, 4.85], [4.17, 2.92, 4.89], [2.9, 5.11, 4.9], [1.68, 7.31, 4.85], [6.7, 2.91, 4.89], [5.43, 5.1, 4.88], [-4.68, 5.11, 4.88], [0.38, 0.71, 4.89], [-0.88, 2.9, 4.84], [-0.88, 4.32, 6.88], [-2.18, 6.6, 6.86], [2.91, 2.18, 6.9], [1.62, 4.39, 7.04], [0.42, 6.6, 6.9], [5.44, 2.19, 6.95], [4.17, 4.38, 6.95], [2.91, 6.57, 7.01], [7.94, 2.19, 6.96], [6.68, 4.37, 6.95], [-3.4, 4.37, 6.93], [-4.72, 6.59, 6.9], [0.35, 2.19, 6.92], [0.52, 3.52, 9.2], [4.21, 1.4, 8.94], [3.03, 3.56, 8.98], [1.79, 5.78, 9.23], [0.37, 8.12, 9.03], [5.47, 3.64, 9.06], [4.2, 5.82, 9.07], [2.84, 8.09, 9.04], [-0.93, 1.47, 9.01], [-2.26, 3.53, 9.0], [-3.57, 5.81, 8.89], [1.6, 1.41, 8.83], [2.36, 3.74, 11.24], [0.38, 5.0, 11.28], [-1.2, 6.92, 11.35], [4.55, 2.61, 11.16], [1.3, 7.29, 11.19], [6.89, 2.97, 11.16], [5.03, 4.97, 11.24], [-5.04, 5.39, 11.17], [0.42, 1.29, 11.09], [-1.07, 3.13, 11.14], [-2.66, 4.97, 11.14], [-3.49, 7.3, 10.74], [0.4, 10.95, 0.88], [-9.7, 11.01, 0.81], [-10.97, 13.15, 0.71], [-5.88, 8.71, 0.8], [-7.15, 10.9, 0.76], [-8.46, 13.13, 0.72], [-3.38, 8.75, 0.72], [-4.6, 10.93, 0.68], [-5.96, 13.09, 0.68], [-0.93, 8.74, 0.8], [-2.11, 11.0, 0.76], [-3.4, 13.18, 0.69], [1.6, 8.75, 0.76], [-7.19, 8.02, 2.85], [-8.46, 10.23, 2.85], [-9.73, 12.42, 2.83], [-4.66, 8.03, 2.81], [-5.92, 10.22, 2.81], [-7.2, 12.4, 2.8], [-2.15, 8.02, 2.81], [-3.4, 10.22, 2.79], [-4.67, 12.4, 2.77], [-5.93, 14.57, 2.82], [-0.88, 10.21, 2.85], [-2.15, 12.41, 2.82], [-3.4, 14.59, 2.8], [-8.46, 11.68, 4.88], [-9.72, 13.87, 4.89], [-4.69, 9.5, 4.87], [-5.94, 11.68, 4.89], [-7.19, 13.86, 4.89], [-2.14, 9.49, 4.88], [-3.42, 11.67, 4.89], [-4.67, 13.85, 4.89], [0.4, 9.49, 4.88], [-0.88, 11.68, 4.9], [-11.0, 11.67, 4.88], [-5.95, 7.3, 4.87], [-7.22, 9.49, 4.88], [-7.22, 10.93, 6.97], [-8.47, 13.11, 6.93], [-3.43, 8.8, 6.89], [-4.69, 10.95, 6.98], [-5.95, 13.12, 7.0], [-0.86, 8.77, 6.93], [-2.14, 10.97, 6.96], [-3.43, 13.12, 7.0], [1.65, 8.78, 6.94], [0.39, 10.97, 6.95], [-9.74, 10.92, 6.92], [-11.01, 13.14, 6.92], [-5.98, 8.78, 6.91], [-5.91, 10.2, 9.09], [-7.25, 12.29, 9.04], [-2.17, 8.11, 8.89], [-3.34, 10.33, 9.02], [-4.7, 12.42, 9.1], [-6.03, 14.55, 9.1], [-0.86, 10.27, 9.02], [-2.13, 12.51, 9.1], [-3.52, 14.64, 9.05], [-7.22, 8.07, 9.01], [-8.5, 10.18, 9.04], [-9.8, 12.32, 8.91], [-4.7, 8.11, 8.87], [-4.25, 9.61, 11.12], [-5.84, 11.54, 11.21], [-7.4, 13.43, 11.16], [-1.84, 9.2, 11.09], [-3.3, 11.88, 11.2], [-4.86, 13.88, 11.21], [0.54, 9.53, 11.16], [-0.95, 11.54, 11.18], [-11.44, 11.71, 11.16], [-5.86, 7.75, 11.1], [-7.33, 9.67, 11.16], [-8.96, 11.49, 11.15], [-9.86, 13.72, 10.8], [9.25, 13.13, 0.88], [-0.84, 13.2, 0.81], [-2.13, 15.34, 0.72], [2.98, 10.9, 0.81], [1.71, 13.09, 0.76], [0.39, 15.32, 0.72], [5.47, 10.94, 0.72], [4.25, 13.12, 0.68], [2.89, 15.28, 0.69], [7.92, 10.93, 0.81], [6.75, 13.2, 0.76], [5.44, 15.38, 0.68], [10.45, 10.92, 0.76], [1.68, 10.21, 2.85], [0.39, 12.42, 2.86], [-0.88, 14.6, 2.83], [4.21, 10.22, 2.83], [2.94, 12.42, 2.82], [1.66, 14.59, 2.81], [6.71, 10.21, 2.83], [5.46, 12.41, 2.8], [4.19, 14.6, 2.78], [2.91, 16.77, 2.82], [7.97, 12.4, 2.85], [6.7, 14.61, 2.81], [5.44, 16.79, 2.8], [0.39, 13.86, 4.9], [-0.88, 16.04, 4.88], [4.19, 11.69, 4.88], [2.92, 13.88, 4.89], [1.65, 16.05, 4.89], [6.71, 11.68, 4.89], [5.44, 13.88, 4.89], [4.18, 16.05, 4.89], [9.24, 11.66, 4.89], [7.97, 13.87, 4.88], [-2.15, 13.84, 4.89], [2.93, 9.49, 4.88], [1.66, 11.69, 4.88], [1.66, 13.13, 6.97], [0.39, 15.3, 6.94], [5.45, 10.97, 6.92], [4.18, 13.15, 6.99], [2.91, 15.33, 7.0], [7.96, 10.94, 6.95], [6.72, 13.16, 6.97], [5.44, 15.34, 7.0], [10.46, 10.92, 6.97], [9.22, 13.11, 6.93], [-0.88, 13.14, 6.97], [-2.17, 15.28, 6.91], [2.9, 10.97, 6.93], [2.97, 12.4, 9.08], [1.64, 14.51, 9.05], [6.68, 10.13, 8.95], [5.51, 12.43, 9.03], [4.17, 14.61, 9.1], [2.84, 16.77, 9.1], [7.94, 12.33, 9.04], [6.67, 14.64, 9.11], [5.31, 16.87, 9.04], [1.65, 10.3, 9.02], [0.37, 12.42, 9.05], [-0.91, 14.63, 9.01], [4.16, 10.26, 8.9], [4.54, 11.69, 11.11], [2.98, 13.74, 11.21], [1.41, 15.65, 11.16], [6.95, 11.31, 11.11], [5.48, 13.96, 11.2], [3.93, 16.05, 11.22], [9.37, 11.69, 11.15], [7.83, 13.66, 11.2], [-2.4, 14.32, 11.17], [2.97, 9.81, 11.08], [1.58, 11.82, 11.16], [-0.05, 13.77, 11.14], [-1.03, 16.43, 10.84], [-0.88, 5.77, 9.07]]}, "run_times": ["search for forms and paths on the learned potential PET-MAD, 8 runs (107 to 435 atoms): 2 to 4,413 s each on 8 vCPUs (AMD EPYC, Intel Xeon).", "search for forms and paths on the learned potential PET-MAD, 2 runs (434 to 436 atoms): 5,348 to 17,820 s each on 60 vCPUs (Intel Xeon).", "force constants on the learned potential PET-MAD, from which DFT's optimiser starts, 54 runs (434 to 435 atoms): 62 to 211 s each on 32 vCPUs (AMD EPYC, Intel Xeon).", "r²SCAN relaxations of forms, paths and saddles in the DFT code, 59 runs (434 to 435 atoms): 27 to 291 s each on one H100.", "search for forms and paths on the learned potential PET-MAD, 13 runs (434 to 435 atoms): 2 to 1,788 s each on 32 vCPUs (AMD EPYC, Intel Xeon).", "r²SCAN single point, with a search for lower electronic states, in the DFT code, 17 runs (108 to 435 atoms): 42 to 395 s each on one H100.", "PBEsol stresses of the perfect crystal, for its lattice, in the DFT code (1 atoms): 4 s on 16 vCPUs (AMD EPYC).", "PBEsol single point, with a search for lower electronic states, in the DFT code, 7 runs (108 to 435 atoms): 26 to 101 s each on one H100.", "RPBE stresses of the perfect crystal, for its lattice, in the DFT code (1 atoms): 5 s on 16 vCPUs (AMD EPYC).", "RPBE single point, with a search for lower electronic states, in the DFT code, 7 runs (108 to 435 atoms): 26 to 131 s each on one H100.", "r²SCAN relaxations of forms, paths and saddles in the DFT code, 5 runs (107 to 108 atoms): 104 to 275 s each on 8 vCPUs (AMD EPYC, AMD EPYC 9755).", "r²SCAN single point, with a search for lower electronic states, in the DFT code, 5 runs (107 to 108 atoms): 446 to 922 s each on 16 vCPUs (AMD EPYC, AMD EPYC 9755, Intel Xeon).", "PBEsol single point, with a search for lower electronic states, in the DFT code, 3 runs (107 to 108 atoms): 253 to 455 s each on 16 vCPUs (AMD EPYC, Intel Xeon 6975P-C).", "RPBE single point, with a search for lower electronic states, in the DFT code, 3 runs (107 to 108 atoms): 441 to 510 s each on 16 vCPUs (AMD EPYC 9755, Intel Xeon 6975P-C)."]}